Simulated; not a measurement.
{"material": "amorphous SiO₂/largely crystalline HfO₂ with an oxide layer of Bi, at 3.6×10¹⁴ cations/cm²", "family": "thinner and thicker dipole layers between amorphous silica and largely crystalline hafnia", "design": {"dopant": "Bi", "codopant": null, "share": 50, "cations": 4}, "added_cations_1e14_per_cm2": {"Bi": 3.63}, "method": "Learned potentials made this structure. NEP89 quenched the two films, and PET-MAD relaxed them, and then, with every mass set to 25 u, melted the middle of the stack at 5000 K, held it at 3200 K for 4.5 ps, cooled it to 1400 K in 9 ps and then to 100 K, and relaxed it. r²SCAN at 500 eV (PAW, Γ point, dipole correction) then relaxed it for up to 12 steps, towards 0.12 eV/Å. Atoms tagged 0 stayed where the potentials put them, and those tagged 2 moved as one body. The undoped stacks' and crystalline oxides' values were calculated beforehand in the DFT code, with the same PAW files. A threshold shift is the vacuum step of a blank, which is the same stack with a layer of HfO₂, less this stack's. The blank's layer has as many cations as this one. What HSE06 adds to the blank is taken from a blank with eight. No cell was tested for whether bonds still join the silica to the hafnia.", "check_against_measurements": "At this dose the method failed its check. With La, Al and Y, mean shifts from the blank were 0.165 V off, where predicting no shift gives 0.166, though the three came out in the measured order. From the stack with no layer, which wasn't the check's zero, they were 0.05 V off. The measured values were interpolated or scaled from other doses, and the other elements and quantities are unchecked at this one. No measured shift was compared for Bi.", "limits": "There is no silicon channel, gate metal or fixed charge, and the layer was put at the interface by hand. The potentials have no explicit long-range electrostatics. PET-MAD's energies favour large dipoles more than r²SCAN's do, so it probably exaggerates differences between layers. The slab's free faces can set its gap. The melt's height is fixed by an assumed volume for each oxide, which the added thickness mostly repeats.", "note": "This is one small glass. Its step scatters from glass to glass by 0.6 to 1.2 V, depending on the layer, so only the mean of many is a prediction. A state's shares are as the DFT code divides it among the atoms, and another division would give other shares.", "zero_of_the_shifts": "The blank only adds HfO₂ to HfO₂, which should shift nothing, yet its vacuum step lies 0.21 ± 0.05 V from that of the stack with no layer, for an unknown cause. So the zero of these shifts is unsure by about that much, and those from the blank were mostly more negative than the measured ones.", "threshold_shift_of_all_cells_V": {"mean": -0.483, "standard_error": 0.069, "cells": 128, "mean_from_the_stack_with_no_layer": -0.269}, "r2SCAN": {"vacuum_step_hafnia_less_silica_eV": -0.552, "slab_gap_eV": 3.899, "highest_filled_state_shares": {"O": 0.83, "Si": 0.03, "Hf": 0.01, "Bi": 0.14}, "lowest_empty_state_shares": {"O": 0.46, "Si": 0.04, "Hf": 0.03, "Bi": 0.47}, "threshold_shift_V": 0.038, "largest_force_left_eV_per_angstrom": 0.087, "dopants": {"Bi": {"effective_coordination_number": 4.03, "oxygen_bond_angstrom": 2.211, "share_of_its_oxygens_on_Si": 0.5, "share_of_its_oxygens_on_Hf": 0.5}}, "Si_O_Si_bridges": 42, "oxygens_on_one_Si": 12, "O_O_bonds": 0}, "structure_from_the_learned_potentials": {"cell_angstrom": [10.5, 10.5, 28.0], "elements": "O O O Si O O Si O O Si Si Si O O Si Si O Si O Si O Si Si Si O O Si O Si O O O Si Si O O Si O O Si O O Si O O O O O O O O O O Si O Si Si O O Si O O O O O O O O Si O O O O Hf Hf O O O O O O O O Hf Hf O O Hf O O O Hf O O O O Hf Hf O O O O Hf O Hf O O O Hf O Hf Hf O O O O O Hf Hf Hf O O O Hf Hf O O Hf O Hf O O O Hf O Hf O O O O Hf O Hf O O Bi O O Bi Bi O Bi O O", "tags": "0110111100111100010000100000110111010111101111010000110011100111100010102121122122212112121111111122221112222122121112211221221112222211211222111111111111", "positions_angstrom": [[9.99, 1.163, 5.296], [6.787, 1.186, 10.821], [9.202, 9.449, 13.829], [6.334, 0.602, 7.086], [10.192, 8.273, 9.292], [7.366, 3.688, 10.214], [6.69, 2.747, 11.344], [0.328, 9.11, 11.817], [8.33, 4.993, 7.788], [7.31, 4.896, 9.053], [10.484, 1.649, 9.166], [3.625, 7.794, 9.21], [8.408, 9.682, 10.586], [0.765, 2.823, 9.976], [10.016, 8.405, 7.677], [2.273, 7.023, 6.906], [2.165, 5.665, 6.008], [7.672, 6.437, 11.579], [5.89, 4.426, 8.372], [10.462, 2.546, 6.085], [2.137, 4.033, 8.077], [7.879, 7.685, 5.863], [3.538, 2.49, 11.662], [8.198, 4.75, 6.172], [9.816, 9.944, 7.176], [5.176, 10.099, 6.534], [4.969, 8.501, 6.756], [7.59, 0.715, 6.067], [5.015, 10.224, 15.545], [7.367, 6.19, 9.982], [8.616, 7.689, 7.3], [6.463, 9.39, 15.157], [7.978, 4.123, 13.728], [9.665, 8.638, 10.792], [2.608, 6.528, 8.431], [5.133, 2.772, 11.757], [9.007, 10.452, 5.851], [6.917, 4.745, 14.793], [2.804, 1.559, 8.738], [7.785, 0.425, 9.794], [3.056, 0.964, 11.165], [3.49, 7.952, 6.311], [4.819, 7.706, 12.058], [8.947, 7.413, 11.553], [8.946, 1.496, 9.532], [10.419, 6.985, 17.743], [8.546, 9.016, 5.099], [9.326, 3.614, 14.409], [6.987, 0.029, 8.451], [0.841, 7.789, 6.955], [8.214, 6.169, 5.329], [1.482, 3.083, 5.724], [4.134, 7.264, 10.629], [0.31, 9.424, 13.469], [6.249, 7.796, 6.018], [5.566, 3.624, 6.973], [2.25, 3.03, 9.286], [5.103, 9.296, 12.153], [0.804, 0.304, 9.596], [2.477, 4.132, 6.492], [10.492, 2.224, 7.668], [7.429, 2.831, 12.787], [3.816, 7.183, 13.198], [2.89, 9.281, 9.417], [2.81, 2.889, 13.033], [5.664, 2.043, 7.286], [4.088, 3.887, 6.345], [4.992, 8.235, 8.345], [2.45, 0.308, 9.771], [6.736, 4.058, 5.925], [3.168, 3.555, 10.476], [9.41, 3.754, 5.742], [3.562, 0.332, 20.887], [8.713, 0.148, 18.646], [2.149, 5.589, 21.372], [0.071, 4.149, 17.813], [2.348, 9.042, 19.282], [8.77, 2.09, 22.852], [8.772, 9.086, 22.853], [2.41, 5.61, 19.186], [1.034, 0.34, 21.087], [6.285, 3.841, 21.087], [0.712, 9.09, 22.899], [6.191, 5.378, 16.585], [10.066, 0.339, 22.479], [7.509, 3.773, 17.341], [4.529, 6.127, 15.745], [2.15, 9.089, 21.372], [1.456, 2.623, 15.446], [8.771, 5.591, 22.854], [2.448, 7.51, 17.22], [8.861, 3.7, 18.765], [7.611, 2.042, 19.283], [4.882, 2.031, 19.032], [8.112, 5.554, 19.303], [2.589, 3.88, 17.275], [3.846, 7.397, 18.803], [6.327, 2.062, 17.597], [8.813, 7.334, 20.895], [3.52, 9.087, 22.845], [8.814, 0.334, 20.896], [0.711, 2.09, 22.9], [0.908, 8.954, 17.759], [4.78, 9.086, 18.655], [1.367, 5.635, 17.371], [6.286, 0.342, 21.087], [3.56, 3.836, 20.889], [1.032, 3.839, 21.084], [4.813, 7.339, 22.474], [10.161, 9.178, 19.231], [7.402, 9.09, 21.38], [2.148, 2.09, 21.372], [7.557, 9.05, 19.269], [5.959, 2.089, 22.9], [4.978, 5.68, 18.543], [5.101, 0.819, 14.327], [7.392, 6.948, 17.176], [4.813, 0.338, 22.472], [10.066, 3.838, 22.478], [1.198, 2.246, 17.472], [2.364, 2.181, 19.174], [1.035, 7.338, 21.086], [6.286, 7.341, 21.089], [3.926, 3.879, 18.784], [4.813, 3.839, 22.473], [5.96, 5.589, 22.901], [3.856, 9.132, 15.479], [2.975, 7.44, 14.955], [6.305, 7.021, 12.205], [7.4, 2.09, 21.379], [3.518, 2.087, 22.842], [3.52, 5.59, 22.844], [0.713, 5.588, 22.899], [10.065, 7.338, 22.478], [1.899, 0.27, 17.419], [8.662, 7.433, 18.744], [3.562, 7.335, 20.887], [5.049, 3.593, 16.915], [9.451, 9.332, 16.928], [8.81, 3.838, 20.896], [7.401, 5.59, 21.381], [5.96, 9.091, 22.9], [3.662, 0.251, 18.697], [1.177, 8.346, 14.361], [9.99, 1.758, 18.349], [6.576, 10.426, 13.118], [7.542, 0.635, 17.116], [0.893, 0.396, 13.736], [3.367, 3.959, 15.152], [8.362, 8.288, 15.429], [8.163, 5.229, 12.515], [0.558, 2.448, 13.524], [4.821, 0.63, 16.902], [1.894, 5.628, 15.391]]}, "structure_after_r2SCAN": {"cell_angstrom": [10.5, 10.5, 28.0], "elements": "O O O Si O O Si O O Si Si Si O O Si Si O Si O Si O Si Si Si O O Si O Si O O O Si Si O O Si O O Si O O Si O O O O O O O O O O Si O Si Si O O Si O O O O O O O O Si O O O O Hf Hf O O O O O O O O Hf Hf O O Hf O O O Hf O O O O Hf Hf O O O O Hf O Hf O O O Hf O Hf Hf O O O O O Hf Hf Hf O O O Hf Hf O O Hf O Hf O O O Hf O Hf O O O O Hf O Hf O O Bi O O Bi Bi O Bi O O", "tags": "0110111100111100010000100000110111010111101111010000110011100111100010102121122122212112121111111122221112222122121112211221221112222211211222111111111111", "positions_angstrom": [[9.99, 1.163, 5.296], [6.766, 1.156, 10.776], [9.145, 9.312, 13.726], [6.334, 0.602, 7.086], [10.194, 8.246, 9.281], [7.348, 3.669, 10.194], [6.691, 2.705, 11.321], [0.353, 9.037, 11.788], [8.33, 4.993, 7.788], [7.31, 4.896, 9.053], [10.5, 1.634, 9.162], [3.633, 7.752, 9.195], [8.429, 9.669, 10.57], [0.82, 2.783, 9.971], [10.016, 8.405, 7.677], [2.273, 7.023, 6.906], [2.165, 5.665, 6.008], [7.703, 6.375, 11.57], [5.89, 4.426, 8.372], [10.462, 2.546, 6.085], [2.137, 4.033, 8.077], [7.879, 7.685, 5.863], [3.572, 2.412, 11.579], [8.198, 4.75, 6.172], [9.816, 9.944, 7.176], [5.176, 10.099, 6.534], [4.969, 8.501, 6.756], [7.59, 0.715, 6.067], [4.962, 9.979, 15.372], [7.386, 6.184, 9.97], [8.616, 7.689, 7.3], [6.396, 9.14, 14.958], [8.042, 4.035, 13.65], [9.668, 8.602, 10.78], [2.608, 6.528, 8.431], [5.149, 2.723, 11.812], [9.007, 10.452, 5.851], [6.935, 4.628, 14.671], [2.776, 1.5, 8.647], [7.802, 0.412, 9.782], [3.124, 0.888, 11.067], [3.49, 7.952, 6.311], [4.848, 7.586, 11.997], [8.945, 7.385, 11.54], [8.964, 1.49, 9.545], [10.34, 6.706, 17.472], [8.546, 9.016, 5.099], [9.389, 3.523, 14.328], [6.987, 0.029, 8.451], [0.841, 7.789, 6.955], [8.214, 6.169, 5.329], [1.482, 3.083, 5.724], [4.182, 7.155, 10.562], [0.267, 9.276, 13.448], [6.249, 7.796, 6.018], [5.566, 3.624, 6.973], [2.284, 2.977, 9.236], [5.152, 9.17, 12.037], [0.803, 0.272, 9.574], [2.477, 4.132, 6.492], [10.492, 2.224, 7.668], [7.502, 2.75, 12.718], [3.802, 7.043, 13.08], [2.873, 9.219, 9.387], [2.71, 2.792, 12.869], [5.664, 2.043, 7.286], [4.088, 3.887, 6.345], [4.992, 8.235, 8.345], [2.454, 0.255, 9.702], [6.736, 4.058, 5.925], [3.291, 3.466, 10.364], [9.41, 3.754, 5.742], [3.501, 0.022, 20.669], [8.645, -0.15, 18.401], [2.088, 5.279, 21.154], [0.025, 3.859, 17.646], [2.276, 8.741, 19.058], [8.709, 1.78, 22.634], [8.711, 8.776, 22.635], [2.334, 5.332, 18.968], [0.973, 0.03, 20.869], [6.224, 3.531, 20.869], [0.651, 8.78, 22.681], [6.144, 5.14, 16.462], [10.005, 0.029, 22.261], [7.458, 3.485, 17.133], [4.486, 5.917, 15.627], [2.089, 8.779, 21.154], [1.409, 2.426, 15.263], [8.71, 5.281, 22.636], [2.38, 7.224, 17.011], [8.805, 3.39, 18.554], [7.548, 1.733, 19.061], [4.818, 1.746, 18.843], [8.046, 5.25, 19.075], [2.538, 3.603, 17.082], [3.772, 7.11, 18.597], [6.262, 1.785, 17.398], [8.752, 7.024, 20.676], [3.459, 8.777, 22.627], [8.753, 0.024, 20.678], [0.651, 1.78, 22.682], [0.843, 8.672, 17.509], [4.71, 8.789, 18.448], [1.288, 5.346, 17.161], [6.225, 0.032, 20.868], [3.5, 3.526, 20.671], [0.972, 3.529, 20.866], [4.753, 7.029, 22.256], [10.1, 8.865, 18.99], [7.341, 8.78, 21.162], [2.087, 1.78, 21.153], [7.508, 8.752, 19.044], [5.899, 1.779, 22.682], [4.929, 5.394, 18.386], [5.059, 0.629, 14.208], [7.344, 6.725, 16.977], [4.752, 0.028, 22.254], [10.005, 3.528, 22.26], [1.137, 1.959, 17.272], [2.295, 1.893, 18.964], [0.974, 7.028, 20.868], [6.226, 7.031, 20.87], [3.871, 3.586, 18.591], [4.753, 3.529, 22.255], [5.899, 5.279, 22.683], [3.798, 8.901, 15.324], [2.926, 7.201, 14.824], [6.322, 6.893, 12.218], [7.339, 1.78, 21.16], [3.458, 1.777, 22.624], [3.46, 5.28, 22.626], [0.652, 5.278, 22.68], [10.005, 7.028, 22.26], [1.843, -0.006, 17.207], [8.625, 7.136, 18.548], [3.502, 7.025, 20.669], [4.999, 3.336, 16.735], [9.398, 9.101, 16.682], [8.75, 3.528, 20.678], [7.34, 5.28, 21.162], [5.899, 8.781, 22.682], [3.591, -0.042, 18.493], [1.084, 8.149, 14.328], [9.918, 1.467, 18.114], [6.602, 10.3, 13.034], [7.47, 0.363, 16.871], [0.844, 0.23, 13.776], [3.333, 3.716, 14.982], [8.298, 8.02, 15.229], [8.247, 5.156, 12.454], [0.5, 2.255, 13.379], [4.759, 0.352, 16.741], [1.86, 5.363, 15.186]]}, "run_times": ["melt and quench of 2 cells with the learned potential PET-MAD, 64 runs (154 atoms): 1,754 to 5,091 s each on 4 vCPUs (AMD EPYC, Intel Xeon).", "r²SCAN relaxation, 128 runs (154 atoms): 95 to 1,143 s each on 16 vCPUs (AMD EPYC, Intel Xeon).", "HSE06 single point, 4 runs (154 atoms): 344 to 1,081 s each on 16 vCPUs (AMD EPYC, Intel Xeon)."]}